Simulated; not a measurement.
{"series": "added O (1/3 for each (1×1) cell), on bare bcc (110) faces of the class: metal", "what_changes": "the material, and with it the slab's cell and thickness", "about": "These values are gathered from the members' own records, and the series may have further members that aren't given here. A pair of members is compared in the methods that have both. The methods disagree on it if two put it in opposite orders, each by more than any stated margin, and it's otherwise too close to tell if one is within that margin. Signs are counted likewise. A percentage is null where the mean size is within the margin. Agreement between methods doesn't show that they're right.", "quantities": [{"quantity": "the mean energy of 1/2 O₂(g) → O(surface), in eV", "methods_and_checks": ["r²SCAN+rVV10, on the lowest structures that a search on learned potentials and DFT's relaxations found. A mean or a change counts from the starting surface. RPBE and rev-vdW-DF2 are single points on the r²SCAN+rVV10 structures and lattice, and of those only rev-vdW-DF2 has dispersion. The cell keeps the untreated lattice, so a modified layer can be strained. Energies have no zero-point, thermal or spin–orbit terms, and none is a barrier. Against measurements, r²SCAN+rVV10 overbound atoms on metals by a mean 12% of their bonds (28% for halogens), where RPBE erred by 5%, and its shifts of levels were off by 38%. Both missed our marks."], "members": [{"member": "bare Nb(110), at 4.3 per nm²", "note": "The added atoms lie on the surface, and break none of its back bonds.", "r²SCAN+rVV10": -5.24, "RPBE": -4.51, "rev-vdW-DF2": -4.97}, {"member": "bare Ta(110), at 4.3 per nm²", "note": "The added atoms lie on the surface, and break none of its back bonds.", "r²SCAN+rVV10": -5.4, "RPBE": -4.63, "rev-vdW-DF2": -5.09}, {"member": "bare W(110), at 4.7 per nm²", "note": "The added atoms lie on the surface, and break none of its back bonds.", "r²SCAN+rVV10": -4.53, "RPBE": -3.84, "rev-vdW-DF2": -4.35}], "agreement": {"margin": 0.03, "all methods": {"on_each_member's_sign": {"agree": 3, "disagree": 0}, "on_each_pair's_order": {"agree": 3, "disagree": 0}}, "RPBE against r²SCAN+rVV10": {"on_each_member's_sign": {"agree": 3, "disagree": 0}, "on_each_pair's_order": {"agree": 3, "disagree": 0}, "mean_difference": 0.73, "mean_absolute_difference_as_percent_of_the_mean_size": 14.4, "mean_absolute_difference_in_changes_between_members_as_percent_of_their_mean_size": 9.2}, "rev-vdW-DF2 against r²SCAN+rVV10": {"on_each_member's_sign": {"agree": 3, "disagree": 0}, "on_each_pair's_order": {"agree": 3, "disagree": 0}, "mean_difference": 0.253, "mean_absolute_difference_as_percent_of_the_mean_size": 5.0, "mean_absolute_difference_in_changes_between_members_as_percent_of_their_mean_size": 14.9}}}, {"quantity": "the change of the work function, in eV", "methods_and_checks": ["r²SCAN+rVV10, on the lowest structures that a search on learned potentials and DFT's relaxations found. A mean or a change counts from the starting surface. RPBE and rev-vdW-DF2 are single points on the r²SCAN+rVV10 structures and lattice, and of those only rev-vdW-DF2 has dispersion. The cell keeps the untreated lattice, so a modified layer can be strained. Energies have no zero-point, thermal or spin–orbit terms, and none is a barrier. Against measurements, r²SCAN+rVV10 overbound atoms on metals by a mean 12% of their bonds (28% for halogens), where RPBE erred by 5%, and its shifts of levels were off by 38%. Both missed our marks."], "members": [{"member": "bare Nb(110), at 4.3 per nm²", "r²SCAN+rVV10": -0.38, "RPBE": -0.32, "rev-vdW-DF2": -0.24}, {"member": "bare Ta(110), at 4.3 per nm²", "r²SCAN+rVV10": -0.57, "RPBE": -0.52, "rev-vdW-DF2": -0.43}, {"member": "bare W(110), at 4.7 per nm²", "r²SCAN+rVV10": 0.01, "RPBE": 0.03, "rev-vdW-DF2": 0.08}], "agreement": {"margin": 0.03, "all methods": {"on_each_member's_sign": {"agree": 2, "disagree": 0, "too_close_to_tell": 1}, "on_each_pair's_order": {"agree": 3, "disagree": 0}}, "RPBE against r²SCAN+rVV10": {"on_each_member's_sign": {"agree": 2, "disagree": 0, "too_close_to_tell": 1}, "on_each_pair's_order": {"agree": 3, "disagree": 0}, "mean_difference": 0.0433, "mean_absolute_difference_as_percent_of_the_mean_size": 13.5, "mean_absolute_difference_in_changes_between_members_as_percent_of_their_mean_size": 6.9}, "rev-vdW-DF2 against r²SCAN+rVV10": {"on_each_member's_sign": {"agree": 2, "disagree": 0, "too_close_to_tell": 1}, "on_each_pair's_order": {"agree": 3, "disagree": 0}, "mean_difference": 0.117, "mean_absolute_difference_as_percent_of_the_mean_size": 36.5, "mean_absolute_difference_in_changes_between_members_as_percent_of_their_mean_size": 12.1}}}]}